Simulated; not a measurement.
{"formula": "Hf3Mn2Rh", "space_group": "P4/mmm", "property": "magnetic ordering temperature, exchange couplings and magnons", "method": {"name": "r²SCAN linear response, with a classical Monte Carlo", "program": "The DFT code and UppASD 6.0.2"}, "notes": ["The spins are turned slightly, with all the electrons free to relax, and the energy is mapped on E = −Σ J e·e over pairs of unit vectors, so a positive J favours parallel spins.", "The Curie–Weiss temperature is much rougher than an ordering temperature, and can have the wrong sign where couplings compete.", "A coupling's neighbours are the number of such pairs that an atom of its first site has, on average.", "An element's sites are numbered as they come in the structure.", "The values leave out spin–orbit coupling.", "The remaining notes are on the crystal's structure and ground state.", "r²SCAN can give a metal moments that are too large, or that the real one lacks, and can choose the wrong order."], "caution": "Some of these results are doubtful; see the notes after them.", "values": {"curie_temperature_K": 170, "mean_field_temperature_K": 202, "curie_weiss_temperature_K": 202, "model_keeps_the_order": true, "magnon_bandwidth_meV": 433, "spin_wave_stiffness_meV_Å2": 1150, "exchange_stiffness_pJ_per_m": 3.3, "mean_spins_with_what_they_induce_μB": {"Mn": 0.34}, "chief_couplings": [{"pair": "Mn–Mn", "distance_Å": 3.18, "neighbours": 4, "J_meV": 5.9}, {"pair": "Mn–Mn", "distance_Å": 3.21, "neighbours": 1, "J_meV": 3.97}, {"pair": "Mn–Mn", "distance_Å": 4.5, "neighbours": 4, "J_meV": 1.24}, {"pair": "Mn–Mn", "distance_Å": 4.51, "neighbours": 4, "J_meV": 0.84}, {"pair": "Mn–Mn", "distance_Å": 6.36, "neighbours": 5, "J_meV": 0.64}, {"pair": "Mn–Mn", "distance_Å": 7.11, "neighbours": 16, "J_meV": {"from": 0.31, "to": 0.52}}]}, "structure": {"cell": {"a": 3.18, "c": 9.552}, "sites": [["Hf", "1a", 0, 0, 0], ["Hf", "2g", 0, 0, 0.3238], ["Mn", "2h", 0.5, 0.5, 0.1678], ["Rh", "1d", 0.5, 0.5, 0.5]], "relaxed_in": "r²SCAN", "starting_structure": "a calculated one from the Alexandria database"}, "ground_state": {"method": "r²SCAN", "program": "dft", "energy_above_hull_meV_per_atom": 77, "magnetic_order": "ferromagnetic", "kind_of_order_is_decided_in_this_method": false}, "notes_on_the_results": {"notes": ["In this calculation it is a metal. The moments on Hf1 (0.23 μB) and Hf2 (0.14 μB) count as induced, and not as spins. Induced moments are by Hirshfeld's partitioning.", "All of one atom's couplings add up to: Mn +52.3 meV. The model fades them out between 12 and 24 Å, and each sum is of the faded ones, though the chief couplings are given whole.", "In the model this order is stable against every small turn, so no spiral, canting or other order lies lower.", "Moments this small change their size as they turn, which the model leaves out, so the temperatures may be wrong by a factor of two or more.", "The magnons are from linear spin-wave theory without anisotropy. Their stiffness is the geometric mean of three principal values that run from 610 to 1600 meV Å². The higher magnons would be broadened by the electrons' spin flips. The model holds these small moments at a fixed size, so its magnons may be far off.", "The response is on a k-mesh of 972 points, with a smearing of 0.1 eV.", "A metal's distant couplings converge slowly. In our test on 142 metals of up to 16 atoms, by the force theorem, a k-mesh 1.5 times as fine, with the couplings faded out by 36 Å, changed the mean-field temperature by a median 1%. It changed those stiffnesses and magnon speeds that we would give as values by a median 3%, and one in ten by over 14%, and it reversed the order's stability against small turns in 9 of the metals.", "The remaining notes are on the crystal's structure and ground state.", "The magnetic order is undecided, since the lowest states are too close to rank with confidence."]}, "run_times": {"this_property": ["r²SCAN single point (6 atoms, 144 k-points, spin-polarised, light settings): 9 s on 4 vCPUs (AMD EPYC).", "r²SCAN single point with exchange couplings (6 atoms, 972 k-points, spin-polarised): 11 min on 8 vCPUs (Intel Xeon).", "UppASD, classical Heisenberg Monte Carlo temperature scan with the model's ground state and spin waves (2 spins and 1,197 couplings per cell, supercells of some thousands of spins): 7.5 min on 2 vCPUs (Intel Xeon).", "Together these used 1.7 vCPU-hours."]}}